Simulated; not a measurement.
{"formula": "Nb2Ir2GaSb", "space_group": "I-42d", "property": "point defect", "of": {"defect": "Ge on Sb's site"}, "method": {"name": "r²SCAN supercell at one k-point, searched from several starting structures in PBEsol, corrected for its size, and set against HSE06's band edges", "program": "VASP 6.6.1, with our DFT code for the band edges and the permittivity, and pydefect 0.10.1 for the correction", "known_error": "Twenty-four acceptors' levels were 0.26 eV from measured ones on average, and mostly too deep; formation energies were 0.5 eV off for Schottky and Frenkel pairs, nearly all in halides, and a like calculation of neutral oxygen vacancies was 0.8 eV off."}, "notes": ["Charges from +1 to −1 were calculated, in a supercell of 60 atoms whose images lie 11.4 Å apart. There, at one mean-value k-point, away from Γ, VASP relaxed eight defect structures with PBEsol, and then, with r²SCAN, the best at each charge that the defect held. A relaxation stops, often at its first step in the second functional, once it is predicted to gain under 4 meV more in the first or 8 meV in the second, and that gain is counted. One that runs out of steps may have up to 50 meV left. The size correction (after Kumagai and Oba) uses a static permittivity of 28, from our DFT code's perturbation theory with r²SCAN. That functional gives this crystal a direct gap of only 0.55 eV, so the permittivity is a rough one, from a coarse k-mesh that avoids the points of high symmetry.", "This method can miss carriers that trap themselves on low-spin Co in its oxides, so it may miss one on Ir here, and a shallow level may in truth be deep.", "Only the nearest neighbours are listed, so longer bonds may be left out.", "The remaining notes are on the crystal's structure and ground state.", "In an intermetallic compound, boride, carbide or silicide of a transition metal, the gap in r²SCAN can be too wide as well as too narrow."], "structure": {"cell": {"a": 6.107, "c": 12.198}, "sites": [["Nb", "8c", 0, 0, 0.2445], ["Ir", "8d", 0.2458, 0.25, 0.125], ["Ga", "4a", 0, 0, 0], ["Sb", "4b", 0, 0, 0.5]], "relaxed_in": "r²SCAN", "starting_structure": "a calculated one from the Open Quantum Materials Database"}, "values": {"host_band_gap_eV": 0.97, "stable_charges": [0, -1], "transition_levels": [{"charges": "0/-1", "above_valence_band_eV": 0.01, "below_conduction_band_eV": 0.97, "kind": "shallow acceptor"}], "formation_energy_with_fermi_level_at_valence_band_top_eV": {"0": 0.65, "-1": 0.66}, "formation_energy_with_fermi_level_in_mid_gap_eV": 0.18, "growth_for_these_energies": {"favours_the_defect": "most", "chemical_potentials_from_elements_at_0_K_eV": {"Ge": -0.54, "Sb": -0.55}, "in_equilibrium_with": ["solid NbIrGa from OQMD", "solid NbIrGe from Alexandria"]}}, "ground_state": {"method": "r²SCAN", "program": "our DFT code", "energy_above_hull_meV_per_atom": 0, "magnetic_order": "none"}, "notes_on_the_results": {"notes": ["Aligned by the mean electrostatic potential, HSE06's valence-band top lies 0.26 eV below r²SCAN's, and its conduction-band bottom 0.17 eV above r²SCAN's, whose gap is 0.54 eV with the supercell's settings. These values leave out spin–orbit coupling, which narrows the ground state's gap by 0.02 eV. Unless it is said below, a deep level stays put while those edges move, so its depth changes by that edge's shift.", "The level (0/−1) is shallow: no deeper state of its hole was found by a search that began in PBEsol, and a hydrogen-like model with a calculated band mass of 0.47 free-electron masses binds it by under 0.01 eV.", "At a charge of −1, it has 4 Ir at 2.61 Å and 6 Nb at 3.01 to 3.07 Å, where Sb had 4 Ir at 2.66 Å and 6 Nb at 3.05 to 3.12 Å.", "With the Fermi level less than 0.31 eV below the conduction-band bottom its energy is below zero, so it would form until it had pushed the Fermi level back."]}, "run_times": {"this_property": ["Our DFT code, r²SCAN single point (12 atoms, 36 k-points): 15 s on 4 vCPUs (Intel Xeon).", "Our DFT code, HSE06 single point with band energies (12 atoms, 75 k-points, bands at 4 k-points): 89 s on 16 vCPUs (AMD EPYC).", "Our DFT code, r²SCAN single point with band energies (12 atoms, 75 k-points, bands at 4 k-points): 15 s on 4 vCPUs (Intel Xeon).", "Our DFT code, r²SCAN DFPT permittivity and Born charges with their ground state (12 atoms, 32 k-points): 17 min on 4 vCPUs (Intel Xeon).", "Our DFT code, r²SCAN DFPT Γ-point phonons with their ground state (12 atoms, 32 k-points): 15 min on 16 vCPUs (Intel Xeon).", "pydefect, finite-size charge corrections, 7 runs: 2 s each on 4 vCPUs (AMD EPYC), summing to 14 s.", "Its runs, timed or not, include those on the perfect crystal, and any on an element, but not those behind its hull of competing phases."]}}